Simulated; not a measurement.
{"formula": "Ca2LaZn2", "space_group": "P4/mbm", "property": "Bader charges", "method": {"name": "r²SCAN, with Bader's analysis of the density", "program": "our DFT code", "known_error": "In our tests on over 100 crystals, our DFT code's and VASP's mean charges of an element differed by 0.01 e in the median, and by about 0.3 e at most, in perchlorates, where our DFT code's match a calculation with all the electrons."}, "notes": ["A Bader charge is not an oxidation state: in a salt it's usually smaller, and in an alloy it also counts how the atoms share the space.", "Our own script averages the atoms' charges, and gives any maximum of the density on a bond between two like atoms of a non-metal or metalloid to those atoms.", "Electrons between the atoms, as in an electride, count as an atom's unless the density has a maximum there."], "values": {"mean_charges_e": {"Ca": 1.27, "La": 0.38, "Zn": -1.46}, "mean_basin_volumes_Å3": {"Ca": 17.3, "La": 38.6, "Zn": 35.3}}, "structure": {"cell": {"a": 7.594, "c": 4.99}, "sites": [["Ca", "4g", 0.17, 0.67, 0], ["La", "2b", 0, 0, 0.5], ["Zn", "4h", 0.386, 0.886, 0.5]], "relaxed_in": "r²SCAN", "starting_structure": "a calculated one from the Alexandria database"}, "ground_state": {"method": "r²SCAN", "program": "our DFT code", "energy_above_hull_meV_per_atom": 60, "magnetic_order": "none"}, "run_times": {"this_property": ["Our DFT code, r²SCAN single point with Bader charges (10 atoms, 300 k-points): 40 s on 4 vCPUs (Intel Xeon)."]}}